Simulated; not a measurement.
{"formula": "Hf3Mn2Ru", "space_group": "Cmmm", "property": "magnetic moments under pressure", "method": {"name": "r²SCAN, from cells of slightly less and more volume with the shape and atoms relaxed, at 0 K", "program": "dft", "known_error": "In our tests of r²SCAN on three strongly magnetic metals, the net moment's fall with pressure was within 12% of the measured one in two of them, but three times too small in YFe₂, and in 29 crystals whose d ln m/d ln V was 1 or more, another meta-GGA found no magnetic order in half, and typically differed by a factor of two in the rest."}, "notes": ["The values leave out spin–orbit coupling.", "The remaining notes are on the crystal's structure and ground state.", "r²SCAN can give a metal moments that are too large, or that the real one lacks, and can choose the wrong order."], "structure": {"cell": {"a": 6.462, "b": 19.122, "c": 3.214}, "sites": [["Hf", "4g", 0.2318, 0, 0], ["Hf", "8p", 0.2435, 0.1655, 0], ["Mn", "4j", 0, 0.0847, 0.5], ["Mn", "4j", 0, 0.4236, 0.5], ["Ru", "4j", 0, 0.2516, 0.5]], "relaxed_in": "r²SCAN", "starting_structure": "a calculated one from the Alexandria database"}, "values": {"log_moment_slope_with_log_volume": 1.93, "hydrostatic_bulk_modulus_GPa": 146}, "ground_state": {"method": "r²SCAN", "program": "dft", "energy_above_hull_meV_per_atom": 88, "magnetic_order": "ferromagnetic"}, "notes_on_the_results": {"notes": ["With 2% less and more volume (steps of 0.02 in ln V), and the shape and atoms relaxed, in the same magnetic order, the pressure changes by +3.07 and −2.78 GPa, which is a bulk modulus of 146 GPa. Each 1% of volume changes a by 0.37%, b by 0.34% and c by 0.29%.", "The integral of the spin density's size, which is 0.72 μB per atom, changes by −3.87% when squeezed and by +3.87% when stretched, so d ln m/d ln V is 1.93. The net moment changes by −0.074 and +0.092 μB per formula unit.", "The remaining notes are on the crystal's structure and ground state.", "The crystal's relaxation began in space group P4/mmm with 6 atoms in the primitive cell, and didn't keep that symmetry."]}, "run_times": {"this_property": ["r²SCAN relaxation in a fixed cell, 8 runs (12 atoms, 432 k-points, spin-polarised): from 74 s (5 steps) to 2.6 min (4 steps) on 16 vCPUs, summing to 17 min."]}}